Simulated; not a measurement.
{"formula": "YAuAl", "space_group": "Pnma", "property": "surface energy and work function", "of": {"face": "(0 0 1)", "termination": "Al, with Au at 0.10 Å beneath it as cut"}, "method": {"name": "r²SCAN on a slab", "program": "dft", "known_error": "In our r²SCAN tests, work functions were 0.2 eV too low on average and up to 0.7 (37 faces of 16 crystals), and five elements' mean surface energies within 21% of measurement; compounds' are untested."}, "notes": ["The surface stress is rough: in our test on one face of a metal, it went from 0.8 to 1.9 N/m with the mesh and the thickness.", "The slab is bare and stoichiometric. A learned potential (PET-OMat) chose its cut and starting positions, from which r²SCAN relaxed it. A reconstruction may have been missed, and no other thickness was tried.", "The values leave out spin–orbit coupling."], "caution": "The crystal's structure or ground state is in some doubt; see the notes after the results.", "structure": {"cell": {"a": 7.2, "b": 4.458, "c": 7.755}, "sites": [["Y", "4c", 0.0071, 0.25, 0.2005], ["Au", "4c", 0.2884, 0.25, 0.9078], ["Al", "4c", 0.1769, 0.25, 0.5798]], "relaxed_in": "r²SCAN", "starting_structure": "a calculated one from the Materials Project", "slab": {"atoms": 24, "thickness_A": 15.5, "surface_cell": {"a": 4.46, "b": 7.2, "gamma": 90.0}}}, "values": {"surface_energy_J_per_m2": 1.63, "work_function_eV": 4.28, "tensile_surface_stress_averaged_over_directions_N_per_m": 1.5, "outer_atoms_move_out_from_slab_middle_A": {"Al": 0.0}}, "ground_state": {"method": "r²SCAN", "program": "dft", "energy_above_hull_meV_per_atom": 0, "magnetic_order": "none"}, "notes_on_the_results": {"notes": ["The cut breaks 12.5 Au–Al (2.61 Å), 12.5 Y–Al (3.19 to 3.22 Å) and 12.5 Y–Au (3.04 to 3.42 Å) bonds per nm², for the two new faces together.", "Another cut of this face gives 1.54 J/m².", "The remaining notes are on the crystal's structure and ground state.", "Learned potentials relaxed some other structures of this formula and put them higher, and DFT didn't calculate them, so one may still be lower."]}, "run_times": {"this_property": ["The learned potential PET-OMat, first guess at the structure, which DFT may not use (12 atoms): 12 s on 4 vCPUs (AMD EPYC).", "The learned potential PET-OMat, screening and relaxations of candidate slabs, 3 runs (at most 112 atoms): from 33 s (1 face) to 2.6 min (14 faces) on 16 vCPUs (Intel Xeon), summing to 3.7 min.", "r²SCAN relaxation in a fixed cell, 4 runs (24 atoms, cell with vacuum): from 21 s (45 k-points, 5 steps) to 44 s (45 k-points, 6 steps) on 16 vCPUs (AMD EPYC), summing to 1.9 min.", "r²SCAN single point, 7 runs: from 15 s (12 atoms, 936 k-points) to 48 s (24 atoms, 104 k-points, cell with vacuum) on 16 vCPUs (AMD EPYC), summing to 3.4 min.", "Together these used 2.4 vCPU-hours.", "These runs were for 4 cuts of its faces together."]}}